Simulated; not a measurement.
{"formula": "La4Au3Sb8", "space_group": "P-4m2", "property": "Mössbauer parameters", "of": {"nucleus": "197Au"}, "method": {"name": "r²SCAN+rVV10", "program": "dft", "known_error": "Those of linear gold(I) were 11 to 38% too small, and those of square-planar gold(III) up to 1.9 mm/s off, most of all where the measured one is near zero."}, "notes": ["Spin–orbit coupling is left out, which can move the gradients at and beside Au and Sb. In our tests it moved some heavy elements' by next to nothing, and Bi's in Bi₂Se₃ by over half.", "The line was fitted to shifts from −1.47 to +2.45 mm/s, so one outside that range may be further off."], "structure": {"cell": {"a": 4.458, "c": 20.639}, "sites": [["La", "2g", 0, 0.5, 0.1293], ["La", "2g", 0, 0.5, 0.6179], ["Au", "1a", 0, 0, 0], ["Au", "1b", 0.5, 0.5, 0], ["Au", "1c", 0.5, 0.5, 0.5], ["Sb", "2e", 0, 0, 0.2548], ["Sb", "2f", 0.5, 0.5, 0.2559], ["Sb", "2g", 0, 0.5, 0.4266], ["Sb", "2g", 0, 0.5, 0.914]], "relaxed_in": "r²SCAN+rVV10", "starting_structure": "a calculated one from the Alexandria database"}, "values": {"sites": {"Au1": {"isomer_shift_mm_per_s": null, "quadrupole_splitting_mm_per_s": -0.4, "Vzz_1e21_V_per_m2": -3.82, "asymmetry": 0, "Vzz_axis": "along c"}, "Au2": {"isomer_shift_mm_per_s": null, "quadrupole_splitting_mm_per_s": -0.38, "Vzz_1e21_V_per_m2": -3.56, "asymmetry": 0, "Vzz_axis": "along c"}, "Au3": {"isomer_shift_mm_per_s": null, "quadrupole_splitting_mm_per_s": 0.59, "Vzz_1e21_V_per_m2": 5.59, "asymmetry": 0, "Vzz_axis": "along c"}}}, "ground_state": {"method": "r²SCAN+rVV10", "program": "dft", "energy_above_hull_meV_per_atom": 26, "magnetic_order": "none"}, "notes_on_the_results": {"notes": ["The parameters are for atoms at rest. Velocities are for the γ ray of 77.3 keV. The splitting has the sign of eQVzz, for the ground level's tabulated quadrupole moment Q of +547 mb (Stone, IAEA, INDC(NDS)-0833, 2021). A site's number counts its element's sites in the structure's order.", "At Au1 the isomer shift comes out as +0.55 mm/s.", "At Au2 the isomer shift comes out as +0.53 mm/s.", "At Au3 the isomer shift comes out as +2.90 mm/s.", "By Löwdin's projections in the DFT code, Au1's d orbitals hold 9.70 electrons, and dxy + dx²−y² − (dxz + dyz)/2 − dz² is +0.04, with z along the axis of Vzz; Au2's d orbitals hold 9.70 electrons, and dxy + dx²−y² − (dxz + dyz)/2 − dz² is +0.04, with z along the axis of Vzz; Au3's d orbitals hold 9.59 electrons, and dxy + dx²−y² − (dxz + dyz)/2 − dz² is +0.01, with z along the axis of Vzz. These counts move charge from anions to cations, so they compare only between sites with like neighbours, and to about 0.03 electron. A positive imbalance makes Vzz more positive, but uneven p orbitals, which aren't counted, often outweigh it.", "The isomer shift is against a source in Pt, from the density at the nucleus by a straight line that is fitted to the measured shifts of 12 sites. It misses those by nearly a fifth of their range, so the shift isn't given as a value."]}, "run_times": {"this_property": ["r²SCAN+rVV10 single point with electric field gradients (15 atoms, 484 k-points): 4.7 min on 4 vCPUs (Intel Xeon).", "r²SCAN+rVV10 single point with electric field gradients on a coarser k-mesh as a check (15 atoms, 256 k-points): 69 s on 4 vCPUs (Intel Xeon).", "r²SCAN+rVV10 single point (15 atoms, 256 k-points): 28 s on 16 vCPUs (AMD EPYC).", "Together these used 31 vCPU-minutes."]}}